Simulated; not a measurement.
{"formula": "Ag2SnTeO6", "space_group": "C2/m", "property": "band gap", "method": {"name": "HSE06, without phonons or spin–orbit coupling, but for the values that name the coupling", "program": "dft", "known_error": "In our tests on 80 compounds of Cu or Ag, HSE06 missed the measured gap by 0.35 eV on average, and was usually too narrow."}, "notes": ["HSE06's band edges were sought on its k-mesh, at points where the ground state's bands lie at or near their edges, and where its own levels pointed to a narrower gap. So a place that symmetry doesn't fix is usually taken from those bands, and is only rough.", "The change that spin–orbit coupling makes to the gap is from HSE06 made self-consistent with it.", "Coordinates of k are in the reciprocal axes of the conventional cell.", "The remaining notes are on the crystal's structure and ground state.", "The ground state's two gaps alone don't show whether spin–orbit coupling has inverted the bands."], "structure": {"cell": {"a": 9.525, "b": 5.589, "c": 5.535, "beta": 125.44}, "sites": [["Ag", "4i", 0.2501, 0, 0.7432], ["Sn", "2a", 0, 0, 0], ["Te", "2d", 0, 0.5, 0.5], ["O", "4i", 0.2589, 0, 0.164], ["O", "8j", 0.0507, 0.2573, 0.311]], "relaxed_in": "r²SCAN", "starting_structure": "a calculated one from the Open Quantum Materials Database"}, "values": {"band_gap_eV": 0.95, "gap_type": "indirect", "valence_top_at": "near k = (0.52, 0, 0.18)", "conduction_bottom_at": "Γ", "least_direct_gap_eV": 1.05, "least_direct_gap_at": "Γ", "band_gap_with_spin_orbit_eV": 0.91, "least_direct_gap_with_spin_orbit_eV": 1.01}, "ground_state": {"method": "r²SCAN", "program": "dft", "energy_above_hull_meV_per_atom": 71, "band_gap_eV": 0.09, "band_gap_with_spin_orbit_eV": 0.05, "magnetic_order": "none"}, "notes_on_the_results": {"notes": ["The remaining notes are on the crystal's structure and ground state.", "The crystal's relaxation began in space group P2_1/c with 20 atoms in the primitive cell, and ended within 0.03 Å of the higher symmetry of space group C2/m."]}, "run_times": {"this_property": ["HSE06 single point with band energies (10 atoms, 5×5×5 k-mesh, bands at 6 k-points): 23 s on 16 vCPUs (AMD EPYC).", "HSE06 single point (10 atoms, 5×5×5 k-mesh): 15 s on 16 vCPUs (AMD EPYC).", "HSE06+SOC single point with band energies (10 atoms, 5×5×5 k-mesh, bands at 2 k-points): 2.8 min on 16 vCPUs (AMD EPYC).", "Together these used 55 vCPU-minutes."]}}